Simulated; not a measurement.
{"formula": "YSc7", "space_group": "Immm", "property": "orbital make-up of the electronic states", "method": {"name": "r²SCAN, with Löwdin's projections of the states", "program": "our DFT code", "known_error": "In our tests on 61 crystals, our DFT code and VASP agreed within 0.05 eV on a centre and 1 point on a share nine times in ten, but another choice of orbitals often changes a share by 10 to 60% of itself, and typically moves a centre by 0.1 eV, or by 0.3 for an early metal's d and 0.7 for a metal's p."}, "notes": ["Our DFT code projects the states on free atoms' orbitals, made orthogonal by Löwdin's method, and our own script averages over energy, so counts and shares are approximate.", "A shell's centre is the mean energy of the middle 80% of its filled states, over all its element's atoms, and its marks are the means around their 10% and 90% points. Its count includes its share of the bonds, so a formally empty shell has one too.", "Energies are from the Fermi level, and states are counted down to −17 eV. A shell may have gaps between its marks, so its centre is a mean and needn't be a level. Weight in a distant band can pull a mark far out, and the centre too.", "Densities of states are of both spins, and are converged to about 5%, except beside narrow peaks and in dips. Those at the Fermi level are averaged over about 0.1 eV, so beside a steep edge they take in its tail.", "The rest of the states lies in shells that aren't named, such as most elements' outer s, or in no orbital, as between the atoms. Most metals' empty p shells aren't projected on, so their neighbours' counts and shares take in part of that weight.", "The d shells of Y and Sc are wide enough to take in part of the neighbours' states, so their weight in the filled states and at the Fermi level can be too high.", "The remaining notes are on the crystal's structure and ground state.", "r²SCAN can give a metal moments that are too large, or that the real one lacks, and can choose the wrong order."], "values": {"filled_shells": {"Y 4d": {"electrons_per_atom": 2.3, "centre_eV": -0.97, "lower_mark_eV": -2.1, "upper_mark_eV": -0.2}, "Sc 3d": {"electrons_per_atom": 1.8, "centre_eV": -0.86, "lower_mark_eV": -2.0, "upper_mark_eV": -0.2}}, "states_at_the_fermi_level_per_eV_per_atom": 0.9, "mean_states_per_eV_per_atom_in_ranges_from_the_fermi_level": {"−1.5 to 0 eV": 1.23, "−0.3 to 0 eV": 1.0, "0 to 0.3 eV": 1.06, "0 to 1.5 eV": 1.56}, "shares_at_the_fermi_level_percent": {"Sc 3d": 72, "Y 4d": 13, "the rest": 15}, "states_at_the_fermi_level_per_eV_per_atom_of_its_element": {"Y 4d": 0.92, "Sc 3d": 0.74}}, "structure": {"cell": {"a": 3.264, "b": 10.342, "c": 12.35}, "sites": [["Y", "2a", 0, 0, 0], ["Sc", "2d", 0.5, 0, 0.5], ["Sc", "4j", 0.5, 0, 0.2435], ["Sc", "8l", 0, 0.2275, 0.3684]], "relaxed_in": "r²SCAN", "starting_structure": "a calculated one from the Alexandria database"}, "ground_state": {"method": "r²SCAN", "program": "our DFT code", "energy_above_hull_meV_per_atom": 51, "magnetic_order": "antiferromagnetic"}, "notes_on_the_results": {"notes": ["Within 1.5 eV of the Fermi level the density of states, per eV and atom and averaged over about 0.1 eV, is highest (2.19) at +1.40 eV. Within 1.5 eV of the Fermi level it is lowest (0.83) at the lower end of that range."]}, "run_times": {"this_property": ["Our DFT code, r²SCAN single point with density of states (16 atoms, 132 k-points, 840-point k-mesh for the density of states, spin-polarised): 1.8 min on 16 vCPUs (AMD EPYC)."]}}